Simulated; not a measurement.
{"fragment": "NiCl2", "formula": "NiCl2", "covered_by": "Si*, 14 in the cell, or 13.4 a nm²", "face": "δ-Ni₂Si(100)", "about": "Part of a network of reactions for the thermal atomic layer deposition of Ni2Si on itself. The slab was cut from the crystal at rev-vdW-DF2's lattice (a = 5.016, b = 3.715, c = 7.040 Å), and is 6.9 Å thick, with its lowest 44% of atoms held and Ni outermost. In rev-vdW-DF2 it had the lowest surface energy, by only 1 to 3%, of 57 endings of 9 low-index faces that aren't polar, each in its smallest cell, at chemical potentials midway between those of the film's equilibria with its two neighbouring solids. In rev-vdW-DF2's tests of this slab with Cl, CO and an adatom, a finer k-mesh than the energies' moved an energy of adsorption by up to 0.007 eV (0.5%), a wider cell (where the site was the same) by 0.009 eV (0.7%), and more held layers by 0.07 eV (5.0%), where the percentages are of those energies' mean size. The film is taken to be this form of the crystal, though it may grow in another, or be amorphous.", "method": "Plane-wave PAW DFT in our DFT code. rev-vdW-DF2 made the structures and vibrations, from starts that learned potentials proposed, and r²SCAN+rVV10, optB88-vdW and RPBE are single points on those structures. optB88-vdW is close kin to rev-vdW-DF2, so their agreement shows little. RPBE has no dispersion, so it binds large fragments too weakly, to the slab and to each other. A star marks what is adsorbed. Energies are electronic, with no zero-point energy unless they say so. PET-MAD ran with D3 dispersion. The slab is Ni48Si24, with its lowest 32 atoms held, in a cell of 1.05 nm² by 25 Å, with a dipole correction. Its k-mesh is 2×2 shifted for structures and 3×3 for energies, which are extrapolated from a Gaussian smearing of 0.2 eV. Each energy had a search for lower electronic states. rev-vdW-DF2's also tested for a magnet, and the other methods have spin only where it found one. In a bond or a structure the slab's atoms are marked (s) and the layer's (l), and z is from the slab's highest atom under the layer alone. Atoms count as bonded within 1.22 times the sum of their covalent radii plus 0.1 Å, and hollows of different stacking aren't told apart. Wavenumbers are with the slab held still, so by the reduced mass the stretch of a bond to one of its atoms is too low, by up to about half where that atom is much the lighter. The layer is held still too, so the stretch of a heavy atom's bond to one of its light atoms can be several times too low. The layer serves as the surface. Its atoms stay near their places in the lowest arrangement found in which all touch the slab, and none of the slab's moves by over about 1.8 Å. Each energy is taken against that layer alone. Whatever the equation names is added to the whole layer. Whether such a layer would form, or last at a process's temperature, isn't tested here.", "the_layer_alone_in_rev-vdW-DF2": {"copies_by_their_bonds": {"Si to 2 Ni": 4, "Si to 3 Ni and 2 Si": 4, "Si to 2 Ni and 1 Si": 2, "Si to 3 Ni and 1 Si": 2, "Si to 1 Ni": 2}, "contacts_of_bonding_length_between_copies": {"Si–Si": 18}}, "known_errors": ["Against 9 binding energies of H, O and small molecules on Ru, Rh and Ir, derived from measurements, the mean absolute error was 0.33 eV (29% of the mean size) in rev-vdW-DF2, 0.49 (43%) in r²SCAN+rVV10, 0.33 (29%) in optB88-vdW and 0.29 (25%) in RPBE. In rev-vdW-DF2, all of them were too strong. RPBE's error is mostly that of NH₃ and two alkanes, which it binds too weakly or not at all. In rev-vdW-DF2, 7 differences between them of over 0.2 eV (0.61 on average) were 25% off, and 100% had the right sign. So rev-vdW-DF2 missed our pass mark (0.2 eV and 25%, with differences under 50% off and 85% right in sign). Trends between faces are barely tested. No measured case had a halogen, a precursor or a large ligand, or was on Mo or a compound.", "In all 26 whole reactions that were checked against tabulated enthalpies (of metal halides, carbonyls and RuO₄), all four methods put the way from the gaseous precursor to the film too far uphill, by a mean 1.6 to 1.9 eV a molecule (47% to 57% of the mean size). Their spread doesn't show this error, and how it's shared among the steps is unknown.", "That check is of clean faces. Among spectators only two values were checked, water's binding among O on Ru and CO's barrier to burning among O on Rh (with 0.44 of a layer, against the measured 0.5), and the mean absolute error was 0.18 eV (20% of the mean size) in rev-vdW-DF2, 0.33 (37%) in r²SCAN+rVV10, 0.18 (21%) in optB88-vdW and 0.27 (30%) in RPBE. These are too few for a pass.", "A lower arrangement may exist. A fragment that is no step's reactant has seldom had such a start.", "Of 161 random states and tops on covered faces, a search twice as long from another seed found one lower by over 0.1 eV for 29 (18%), by 1.12 eV at most, and only a higher one for 25. It found one for 1 of the 2 that had none.", "In 14 random cases with no spin in the narrower cells, VASP's r²SCAN+rVV10 gave the saddles' heights over their two ends within 0.008 eV of this program's on average (1.0% of their mean size), and 0.04 eV at worst."], "search": "The learned potential PET-MAD relaxed 112 starts, and then 64 changes to the lowest. The starts brought the free molecule down onto the layer, and as that could bond its centre to the surface, 48 more were docked. Another learned potential relaxed the lowest again, with more starts. DFT relaxed 5 of the proposed structures.", "reaction": "NiCl2(g) → NiCl2*", "its_energy_eV": {"covered": {"rev-vdW-DF2": -3.56, "r²SCAN+rVV10": -3.37, "optB88-vdW": -3.5, "RPBE": -2.48, "range": "1.08 eV, 33% of their mean size (0.19 eV without RPBE)", "signs": "agree"}, "clean": {"rev-vdW-DF2": -3.88, "r²SCAN+rVV10": -3.69, "optB88-vdW": -3.79, "RPBE": -2.74}}, "rise_from_the_clean_face_eV": {"rev-vdW-DF2": 0.33, "r²SCAN+rVV10": 0.32, "optB88-vdW": 0.28, "RPBE": 0.26, "range": "0.07 eV, 24% of their mean size (0.05 eV without RPBE)", "signs": "agree"}, "in_rev-vdW-DF2": {"bonded": "Ni to 3 Si; Cl to 1 Si (×2)", "bonded_on_the_clean_face": "Ni to 2 Ni and 2 Si; Cl to 1 Ni; Cl to 2 Ni", "bonds_to_the_slab_Å": {"Ni1–Si(l)": [2.18, 2.21, 2.32], "Cl2–Si(l)": [2.36], "Cl3–Si(l)": [2.15]}, "own_bonds_Å": {"Ni1–Cl2": 2.36, "Ni1–Cl3": 2.64}, "bader_charge_e": -1.47, "bader_charges_e": {"Ni1": -0.17, "Cl2": -0.62, "Cl3": -0.68}, "work_function_eV": {"the_layer_alone": 4.92, "with_it": 5.03}, "structure_Å": "Ni1 0.00 0.00 2.43; Cl2 -1.13 -1.89 3.28; Cl3 2.33 0.64 3.49; Si(l) 1.70 1.06 1.48; Si(l) -1.13 -0.23 0.59; Si(l) -1.48 1.78 2.25; Si(l) -2.44 -2.15 1.33"}, "doubts": ["Some of these results are doubtful; see the notes after them."], "notes_on_the_results": {"doubts": ["NiCl2* moves an atom of the slab or the layer by 0.82 Å, so it doesn't simply lie on the face as that was cut.", "On PET-MAD 74 of 112 starts of NiCl2* broke up, so it may split as it lands. Its state is only the lowest that stayed whole."]}, "run_times": ["a search for a fragment's layers with the learned potential PET-MAD (97 atoms): 3,870 s on 16 vCPUs (AMD EPYC).", "anneals by molecular dynamics, and relaxations with a learned potential, and not DFT (86 atoms): 100 s on one shared H100.", "relaxations with a learned potential, and not DFT, 2 runs (86 to 89 atoms): 1 to 11 s each on one shared H100.", "rev-vdW-DF2 relaxation of a slab in our DFT code, 10 runs (86 to 89 atoms): 56 to 255 s each on 16 vCPUs (AMD EPYC, Intel Xeon).", "rev-vdW-DF2 single point on a slab in our DFT code, with a search for lower electronic states, 5 runs (86 to 89 atoms): 45 to 629 s each on 16 vCPUs (AMD EPYC, Intel Xeon).", "a search for a fragment's poses with the learned potential PET-MAD (89 atoms): 1,123 s on 16 vCPUs (AMD EPYC).", "r²SCAN+rVV10 single point on a slab in our DFT code, with a search for lower electronic states, 2 runs (86 to 89 atoms): 115 to 151 s each on 16 vCPUs (AMD EPYC).", "optB88-vdW single point on a slab in our DFT code, with a search for lower electronic states, 2 runs (86 to 89 atoms): 48 to 66 s each on 16 vCPUs (AMD EPYC, Intel Xeon).", "RPBE single point on a slab in our DFT code, with a search for lower electronic states, 2 runs (86 to 89 atoms): 58 to 78 s each on 16 vCPUs (AMD EPYC, Intel Xeon).", "rev-vdW-DF2 force constants of an adsorbate by finite differences in our DFT code (89 atoms): 329 s on 16 vCPUs (AMD EPYC)."]}